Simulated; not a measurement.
{"formula": "CaHAsO4·2H2O", "space_group": "Cc", "property": "band gap", "method": {"name": "HSE06, without phonons or spin–orbit coupling, but for the values that name the coupling", "program": "dft"}, "notes": ["HSE06's band edges were sought on its k-mesh, at points where the ground state's bands lie at or near their edges, and where its own levels pointed to a narrower gap. So a place that symmetry doesn't fix is usually taken from those bands, and is only rough.", "Coordinates of k are in the reciprocal axes of the conventional cell."], "caution": "The crystal's structure or ground state is in some doubt; see the notes after the results.", "structure": {"cell": {"a": 6.506, "b": 15.32, "c": 5.922, "beta": 121.09}, "sites": [["Ca", "4a", 0, 0.1714, 0], ["H", "4a", 0.0929, 0.4337, 0.1073], ["H", "4a", 0.2487, 0.0095, 0.3468], ["H", "4a", 0.2353, 0.085, 0.5176], ["H", "4a", 0.2625, 0.4899, 0.7695], ["H", "4a", 0.2982, 0.3344, 0.9051], ["As", "4a", 0.4806, 0.1753, 0.9844], ["O", "4a", 0.0878, 0.2792, 0.3113], ["O", "4a", 0.2363, 0.374, 0.7485], ["O", "4a", 0.2505, 0.0737, 0.3628], ["O", "4a", 0.2514, 0.4466, 0.2585], ["O", "4a", 0.2633, 0.1012, 0.8289], ["O", "4a", 0.374, 0.2494, 0.109]], "relaxed_in": "r²SCAN+rVV10", "starting_structure": "a measured one from the Crystallography Open Database"}, "values": {"band_gap_eV": 6.33, "gap_type": "indirect, but nearly direct", "valence_top_at": "near k = (0.19, 0.79, −0.12)", "conduction_bottom_at": "Γ", "least_direct_gap_eV": 6.34, "least_direct_gap_at": "Γ", "band_gap_with_spin_orbit_eV": 6.33}, "ground_state": {"method": "r²SCAN+rVV10", "program": "dft", "energy_above_hull_meV_per_atom": 1, "band_gap_eV": 5.02, "magnetic_order": "none"}, "notes_on_the_results": {"notes": ["Spin–orbit coupling doesn't change the gap in r²SCAN on this structure, and so is taken not to change HSE06's.", "The remaining notes are on the crystal's structure and ground state.", "Learned potentials relaxed some other structures of this formula and put them higher, and DFT didn't calculate them, so one may still be lower."], "on_the_method": {"known_error": "In our tests on 19 crystals other than halides to which it gave over 6 eV, HSE06 missed the measured gap, mostly an edge of absorption, by 0.65 eV on average, and was usually too narrow."}}, "run_times": {"this_property": ["HSE06 single point with band energies (26 atoms, 24 k-points, bands at 3 k-points): 36 s on 16 vCPUs (AMD EPYC).", "r²SCAN single point (26 atoms, 40 k-points): 20 s on 4 vCPUs (AMD EPYC).", "r²SCAN single point (26 atoms, 168 k-points): 15 s on 16 vCPUs (AMD EPYC).", "r²SCAN single point with band energies, 2 runs (26 atoms, 40 k-points): 9 s (bands at 20 k-points) and 18 s (bands at 92 k-points) on 16 vCPUs (AMD EPYC).", "r²SCAN single point with band energies (26 atoms, 40 k-points, bands at 15 k-points): 25 s on 4 vCPUs (AMD EPYC).", "r²SCAN+SOC single point with band energies (26 atoms, 40 k-points, with a search for the band edges over many further k-points): 71 s on 16 vCPUs (AMD EPYC).", "Together these used 43 vCPU-minutes.", "Of these, the runs added for a study of the band edges with spin–orbit coupling (methods run: r²SCAN, r²SCAN+SOC) used 33 vCPU-minutes.", "A calculation may also rest on runs that weren't added for it."]}}